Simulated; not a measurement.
{"film": "amorphous In–Ga–Zn oxide (In:Ga:Zn = 4:2:3)", "defect": "one added H", "method": "Plane-wave PAW DFT in VASP 6.6.1, with the potentials In_d, Ga_d_GW, Zn, O and H, at 450 eV, in a periodic amorphous cell of about 72 metal atoms, made self-consistent at the one k-point (¼, ¼, ¼). Each run begins with a rough one in PBEsol, which in a charged cell gives a BRMIX warning, as it starts from neutral atoms. Every run is a single point at a structure that r²SCAN relaxed in our DFT code, in a cell that a learned potential had quenched. A defect's structure is a minimum from a search about one site. It needn't be the lowest there, nor its charge the stable one. The cell has one defect for about 100 O, and a uniform background cancels any charge. Its O are matched to the perfect film's by the least movement, which also names any vacant site, and a distance from the defect is from the nearest of that site and its H. r²SCAN and LAK are meta-GGAs, and HSE06 is a screened hybrid. A quadrupole coupling, as NMR sees it, is C_Q = eQV_zz/h, where V_zz is the largest principal value in size of the electric field gradient at the nucleus, with the atoms at rest and no spin. η is that tensor's asymmetry, from 0 to 1, and near 1 the sign of C_Q means little. Q is 2.85783 for ²H, −25.58 for ¹⁷O, 772 for ¹¹⁵In, 107 for ⁷¹Ga and 122 for ⁶⁷Zn, in mb (Pyykkö, Mol. Phys. 116, 1328, 2018), the last good to 8%. The cores are frozen, so their polarisation is left out. The atoms described are any H, any hydroxyl's O, the nearest metal to any H on metal and, where electrons are trapped, the nearby metal or pair of metals whose spheres gain most s electrons in r²SCAN. Beside an H, those must also match the metals that hold the electrons in our DFT code. If that leaves no O or no metal, the most changed one is added, which is that within 4 Å whose 1s level the defect moves most, up or down. In, Ga and Zn count as bonded to O within 2.65, 2.35 and 2.5 Å, and to H within 2.45, 2.2 and 2.25, and H to O within 1.3.", "film's_making": "The film is modelled by 6 cubic, periodic and stoichiometric cells of 168 atoms, with no surface and no hydrogen of their own. A learned potential cooled each from a melt, at 10 K/ps from 1,900 to 700 K, at no pressure. 2 more of this film's cells were dropped for beginning to crystallise. r²SCAN relaxed the cells to zero pressure, though a cube keeps a shear stress of about 1 GPa, and aged them: it put a vacancy (neutral, and +2) or a proton at each O, or a hydride beside each metal atom, relaxed, undid that and relaxed again, and kept any form that was over 0.04 eV lower with no O–O or metal–metal bond. A wider search can still find lower ones. A sputtered or ALD film isn't made so, and its structure may differ.", "known_errors": "Against PySCF's r²SCAN with all electrons in 11 small molecules, the gradients at In, Ga and Zn were on average 10 to 12% too small with the usual potentials, and 2 to 4% with semicore ones, which free the next s and p shells. With either they were about 4% too small at O, and 3% too large at H. In four cells of amorphous InGaZnO₄, semicore potentials raised In's by 10%, Ga's by 9% and Zn's by 4%. No value here is corrected for that. In five defects' cells with the usual potentials, a cutoff of 600 eV or four k-points moved an element's in r²SCAN by under 1% on average. No larger cell was tried, and no second code has repeated a film.", "lab_check": "Against seven measured couplings of Zn, Ga and O in crystalline oxides and hydroxides, r²SCAN's median miss was 20%, which misses our bar of 15%, LAK's 20% and HSE06's 18%. r²SCAN's were 20 to 26% too small at three Ga, 43% at the one Zn, and up to 17% too large at three O. With semicore potentials, which we tried afterwards, its median miss was 18%. We found none at In or H, or in a film.", "series": "Quadrupole couplings: added H atoms in amorphous In–Ga–Zn oxide (In:Ga:Zn = 4:2:3)", "cell": {"name": "cell 5, site 96", "atoms_with_no_defect": "In32 Ga16 Zn24 O96", "side_Å": 12.91, "film's_density_g/cm³": 6.04}, "charge": "−1", "hydrogen_is": "a hydroxyl", "atoms_within_4_Å_of_the_defect_or_described_below,_by_their_numbers_in_this_cell,_xyz_in_Å": "H 168: 0.00 0.00 0.00; O 114: -0.42 0.66 0.66; O 122: 0.30 -0.89 -1.15; Zn 68: -1.65 -1.30 -1.09; Zn 56: 0.33 0.42 -2.55; Ga 45: 2.02 -1.53 -0.91; In 19: 1.03 1.76 1.85; In 13: -1.61 2.22 -0.38; In 6: -1.81 -0.10 2.09; O 150: 0.07 2.19 -1.84; O 96: 1.91 -0.16 2.19; O 99: -2.44 0.61 -1.71; O 78: -2.81 -1.23 0.48; O 98: -0.81 -1.91 2.53; O 89: 2.55 2.06 0.29; O 73: -0.17 3.36 0.81; O 134: -3.08 1.44 0.87; O 107: 2.28 -2.65 0.58; In 16: 1.30 -2.18 2.57; O 76: -0.31 1.22 3.40; In 17: 3.77 0.32 -0.64; In 2: 1.77 3.24 -1.28; O 164: -1.60 -2.93 -2.04; O 127: -1.13 -0.20 -3.81", "about_this_form": ["Its H is bonded as at charge +1, and metals nearby trap the two further electrons. Except in Ga-rich films with no In, such forms nearly always lie over their site's form at +1 in HSE06, even with the Fermi level at the conduction edge."], "nuclei": [{"nucleus": "²H of atom 168", "is": "a hydroxyl's H", "neighbours_(and_how_many_O_each_metal_has)": "nearest O at 1.020 and 1.48 Å; its O has In at 2.14 Å (6 O), In at 2.18 Å (6 O), In at 2.22 Å (6 O)", "C_Q_MHz": {"r²SCAN": 0.148, "LAK": 0.142, "HSE06": 0.147}, "η": {"r²SCAN": 0.05, "LAK": 0.05, "HSE06": 0.05}}, {"nucleus": "¹⁷O of atom 114", "is": "a hydroxyl's O", "neighbours_(and_how_many_O_each_metal_has)": "In at 2.14 Å (6 O), In at 2.18 Å (6 O), In at 2.22 Å (6 O); H at 1.020 Å", "from_the_defect_Å": 1.02, "in_the_perfect_film": "Zn at 2.00 Å (4 O), In at 2.14 Å (6 O), In at 2.21 Å (6 O), In at 2.23 Å (6 O)", "moved_from_there_Å": 0.32, "in_the_perfect_film_in_r²SCAN": {"C_Q_MHz": -2.4, "η": 0.97}, "C_Q_MHz": {"r²SCAN": -3.59, "LAK": -3.86, "HSE06": -3.57}, "η": {"r²SCAN": 0.37, "LAK": 0.33, "HSE06": 0.37}}, {"nucleus": "¹¹⁵In of atom 17", "is": "a metal with a share of the trapped electrons", "neighbours": "O at 2.13, 2.13, 2.22 and 2.31 Å; nearest metal Ga at 2.57 Å", "from_the_defect_Å": 3.84, "in_the_perfect_film": "O at 2.04, 2.07, 2.11, 2.19 and 2.23 Å; nearest metal Ga at 3.09 Å", "moved_from_there_Å": 0.16, "s_electrons_gained_in_r²SCAN": 0.14, "in_the_perfect_film_in_r²SCAN": {"C_Q_MHz": 170, "η": 0.83}, "C_Q_MHz": {"r²SCAN": -387, "LAK": -400, "HSE06": -414}, "η": {"r²SCAN": 0.89, "LAK": 0.85, "HSE06": 0.87}}, {"nucleus": "⁷¹Ga of atom 45", "is": "a metal with a share of the trapped electrons", "neighbours": "O at 1.85, 1.85 and 1.87 Å; nearest metal In at 2.57 Å", "from_the_defect_Å": 2.69, "in_the_perfect_film": "O at 1.81, 1.82, 1.84 and 1.97 Å; nearest metal Zn at 3.07 Å", "moved_from_there_Å": 0.77, "s_electrons_gained_in_r²SCAN": 0.08, "in_the_perfect_film_in_r²SCAN": {"C_Q_MHz": 17.3, "η": 0.3}, "C_Q_MHz": {"r²SCAN": 7.2, "LAK": 7.9, "HSE06": 7.6}, "η": {"r²SCAN": 0.69, "LAK": 0.93, "HSE06": 0.72}}], "other_atoms_within_4_Å": {"columns": "the atom (and its neighbours), its distance from the defect in Å, C_Q in MHz in the perfect film in r²SCAN, the same here in r²SCAN, LAK and HSE06, and η here in r²SCAN", "rows": ["O 122 (GaZn2, was InGaZn) 1.48 6.12 3.90 3.65 4.03 0.50", "Zn 68 (4 O) 2.37 -10.1 25.8 26.2 26.2 0.65", "Zn 56 (4 O) 2.61 23.0 21.5 21.9 21.8 0.40", "In 19 (6 O) 2.76 198 -97 -97 -105 0.66", "In 13 (6 O) 2.77 -175 -174 -172 -184 0.21", "In 6 (6 O) 2.77 -145 125 125 131 0.77", "O 150 (In3Zn) 2.86 2.38 2.43 2.32 2.49 0.73", "O 96 (In2Ga) 2.91 4.85 4.59 4.33 4.80 0.40", "O 99 (InGaZn2) 3.05 1.31 1.47 1.39 1.55 0.03", "O 78 (InGaZn2) 3.10 -2.40 2.37 2.22 2.49 0.81", "O 98 (In2Ga) 3.27 4.91 5.03 4.65 5.29 0.30", "O 89 (In3Ga) 3.29 -2.40 -3.00 -2.89 -3.13 0.45", "O 73 (In2Ga) 3.46 2.31 2.27 2.09 2.41 0.29", "O 134 (In2Zn2) 3.51 1.11 1.55 1.50 1.65 0.05", "O 107 (InGaZn2) 3.54 -4.53 -2.71 -2.61 -2.76 0.60", "In 16 (6 O) 3.61 -189 183 -182 193 0.99", "O 76 (In2Zn2) 3.62 1.88 -2.00 -1.81 -2.11 0.77", "In 2 (4 O) 3.91 -350 -300 -298 -315 0.84", "O 164 (Zn3, was GaZn3) 3.91 4.35 4.09 3.88 4.18 0.59", "O 127 (Ga2Zn2) 3.98 -2.29 -2.79 -2.67 -2.93 0.25"]}, "run_times": ["r²SCAN ground state, with core levels and field gradients, in VASP, 2 runs (168 to 169 atoms): 633 to 657 s each on 16 vCPUs (AMD EPYC, Intel Xeon).", "LAK ground state, with core levels and field gradients, in VASP (169 atoms): 787 s on 16 vCPUs (AMD EPYC).", "HSE06 ground state, with core levels and field gradients, in VASP (169 atoms): 3,766 s on 16 vCPUs (AMD EPYC)."]}